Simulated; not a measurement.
{"material": "Pm-3n Nb₃Te(111) on P4₂/mnm TaO₂(100)", "family": "joints between two conductors", "design": {"substrate": "TaO2", "film": "Nb3Te", "fit": 1}, "method": "One abrupt interface between two stoichiometric slabs in vacuum, at 0 K, with the film strained to the substrate. Indices are on the axes of each space group's standard setting. Each crystal was relaxed beforehand in r²SCAN+rVV10 in VASP. The learned potential PET-MAD ranked its faces and endings, and with D3 chose the arrangement, and but for magnetic metals and some other magnets set the film's thinning and inner displacements and each slab's far face, which DFT holds as they are. r²SCAN+rVV10 in our DFT code (PAW, 480 eV, dipole correction) relaxed up to 6 Å on each side of the interface, and the same atoms of each slab alone, for up to three pairs of endings. The values are those of the pair with the highest work of separation less the cost of its two cuts, which is the potential's less what the bare slabs gain in DFT.", "check_against_measurements": {"summary": "The works were compared with published values for 30 pairs. The 6 pairs of solid elements, whose values rest on estimated surface energies, were 0.27 J/m² off (root mean square), but the 24 of a metal on a carbide, nitride or boride, mostly measured as liquid drops and then raised by 28% (the median by which the solid metals' calculated surface energies exceed their liquids' measured surface tensions), were 1.3 J/m² too high on average, and their differences hardly beat predicting none (1.15 against 1.26 J/m²). The work functions of 41 faces, nearly all of elements, were 0.31 eV off, and 0.11 eV too low on average. Works between other compounds, and the distance, are unchecked. About a fifth of the library was added after this comparison: most of its magnets, ordered alloys and semimetals, every crystal of over 24 atoms, and those with Pr, Nd or a noble gas.", "properties": {"work of separation": {"bar": "missed, with an error in a change of 1.18 J/m², against a bar of 0.45 and 1.44 for predicting no change", "least_change_taken_as_resolved": "1.45 J/m²"}, "contact potential": {"bar": "missed, with an error in a change of 0.41 eV, against a bar of 0.30 and 0.82 for predicting no change", "least_change_taken_as_resolved": "0.45 eV"}}}, "warnings": ["Nothing tests how far the two crystals would react in time, or whether this interface could be grown. Other faces, endings or oxygen contents can give very different values."], "substrate": {"formula": "TaO2", "space_group": "P4_2/mnm", "lattice_lengths_A": [4.948, 4.948, 2.853], "face": "(100)", "cells_in_the_ending": 1, "outer_planes_before_relaxing": "O, Ta at 1.1 Å, O at 2.1 Å, O at 2.5 Å", "on_the_relaxed_bare_face": "each element's outermost atom lies at a depth of 0.0 Å for O and 1.3 Å for Ta", "bare_work_function_eV": 4.56}, "film": {"formula": "Nb3Te", "space_group": "Pm-3n", "lattice_lengths_A": [5.254, 5.254, 5.254], "face": "(111)", "cells_in_the_ending": 1, "outer_planes_before_relaxing": "Nb₃, Te at 0.8 Å, Nb₃ at 1.5 Å, Te at 2.3 Å", "on_the_relaxed_bare_face": "each element's outermost atom lies at a depth of 0.0 Å for Nb and 0.4 Å for Te", "note": "The lattice lengths are the unstrained crystal's, and the bare levels the strained film's.", "bare_work_function_eV": 3.6}, "fit": "2 cells of Nb₃Te(111) on 7 of TaO₂(100), with [10-1] along [012], in 98.8 Å² and 169 atoms; the film is strained by +1.7% and +1.6% in the plane and −1.1% along its normal", "values": {"work_of_separation_J_per_m2": 2.01, "shortest_distance_across_A": 2.04, "contact_potential_eV": -0.96}, "standard_errors": {}, "definitions": {"work_of_separation_J_per_m2": "The energy to part the interface into two relaxed slabs, with the film still strained.", "shortest_distance_across_A": "The shortest distance between an atom of the substrate and one of the film.", "contact_potential_eV": "The film's work function less the substrate's, on the bare faces that join."}, "search": ["the learned potential PET-MAD, with D3's dispersion, relaxed 32 placings of 2 pairs of endings, and has a work of separation of 1.85 J/m² for this one", "TaO₂ ends, before relaxing and in one cell of its face, in O, Ta at 1.1 Å, O at 2.1 Å, O at 2.5 Å", "Nb₃Te ends, before relaxing and in one cell of its face, in Nb₃, Te at 0.8 Å, Nb₃ at 1.5 Å, Te at 2.3 Å"], "other_endings": ["in the same DFT with Nb₃Te ending in Te, Nb₃ at 0.8 Å, Te at 1.5 Å, Nb₃ at 2.3 Å, which ranks 0.57 J/m² behind: contact potential −0.77 eV and work of separation 1.44 J/m², with a bare work function of 3.79 eV for Nb₃Te and Nb–O nearest across (its joined cell's furthest atom, of Ta, moved 0.96 Å)"], "bonding": "shortest distance across 2.04 Å (Nb–O, the film's atom first); contacts within 1.17 times their covalent radii and 0.7 Å of both atoms' shortest: Nb–O 11.1 per nm² at 2.04–2.66 Å, Nb–Ta 6.1 per nm² at 2.64–2.96 Å, Te–Ta 1.0 per nm² at 3.03 Å", "structure": {"cell_A": [[-5.707, 4.948, 0.0], [-8.56, -9.896, 0.0], [0.0, 0.0, 38.4]], "symbols": "O Ta O O Ta O O Ta O O Ta O O Ta O O Ta O O Ta O O Ta O O Ta O O Ta O O Ta O O Ta O O Ta O O Ta O O Ta O O Ta O O Ta O O Ta O O Ta O O Ta O O Ta O O Ta O O Ta O O Ta O O Ta O O Ta O O Ta O O Ta O O Ta O O Ta O O Ta O O Ta O O Ta O O Ta O O Ta O Te Nb Nb Nb Te Nb Nb Nb Te Nb Nb Nb Te Nb Nb Nb Te Nb Nb Nb Te Nb Nb Nb Te Nb Nb Nb Te Nb Nb Nb Te Nb Nb Nb Te Nb Nb Nb Te Nb Nb Nb Te Nb Nb Nb Te Nb Nb Nb Te Nb Nb Nb Te Nb Nb Nb Te Nb Nb Nb", "substrate_atoms": 105, "positions_from_the_learned_potential_A": [[-9.98, -4.56, 7.07], [-11.41, -5.0, 8.3], [-9.98, -1.33, 9.0], [-11.42, -3.67, 9.65], [-9.99, -2.49, 10.68], [-5.71, -6.28, 11.65], [-9.99, -3.85, 12.1], [-11.41, -4.95, 13.15], [-9.99, -1.12, 14.14], [-11.4, -3.63, 14.59], [-10.07, -2.48, 15.6], [-5.7, -6.32, 16.62], [-9.95, -3.83, 17.09], [-11.43, -4.77, 18.18], [-10.12, -1.3, 19.14], [-7.13, -4.56, 7.07], [-8.56, -5.0, 8.3], [-7.13, -1.33, 9.0], [-8.56, -3.67, 9.65], [-7.13, -2.49, 10.68], [-8.56, -1.33, 11.65], [-7.14, -3.85, 12.1], [-8.56, -4.95, 13.15], [-7.16, -1.12, 14.08], [-8.57, -3.49, 14.59], [-7.02, -2.41, 15.59], [-8.58, -1.48, 16.55], [-7.13, -3.79, 16.96], [-8.46, -4.82, 18.08], [-7.15, -0.94, 18.92], [-7.13, 0.39, 7.07], [-8.56, -0.05, 8.3], [-1.42, -1.33, 9.0], [-8.56, 1.28, 9.65], [-7.13, 2.45, 10.68], [-2.86, -1.33, 11.65], [-7.14, 1.1, 12.1], [-8.56, 0.0, 13.15], [-1.44, -1.16, 14.1], [-8.65, 1.38, 14.56], [-7.31, 2.45, 15.62], [-2.8, -1.3, 16.64], [-7.33, 1.02, 17.02], [-8.81, -0.11, 18.14], [-1.23, -1.05, 19.0], [-4.28, -4.56, 7.07], [-5.7, -5.0, 8.3], [-4.28, -1.33, 9.0], [-5.71, -3.67, 9.65], [-4.28, -2.49, 10.68], [-5.71, -1.33, 11.65], [-4.28, -3.85, 12.1], [-5.71, -4.95, 13.15], [-4.27, -1.1, 14.14], [-5.7, -3.54, 14.55], [-4.32, -2.42, 15.65], [-5.77, -1.2, 16.5], [-4.32, -3.76, 17.13], [-5.75, -4.95, 18.04], [-4.36, -1.03, 18.62], [-4.28, 0.39, 7.07], [-5.7, -0.05, 8.3], [-4.28, 3.62, 9.0], [-5.71, 1.28, 9.65], [-4.28, 2.45, 10.68], [-5.71, 3.62, 11.65], [-4.28, 1.1, 12.1], [-5.71, -0.0, 13.15], [-12.85, -6.12, 14.07], [-5.72, 1.39, 14.63], [-4.26, 2.49, 15.62], [-5.75, 3.32, 16.39], [-4.15, 1.12, 17.12], [-5.75, 0.25, 18.03], [-12.97, -5.95, 18.56], [-1.42, 0.39, 7.07], [-2.85, -0.05, 8.3], [-9.98, -6.28, 9.0], [-2.86, 1.28, 9.65], [-9.99, -7.44, 10.68], [-11.42, -6.28, 11.65], [-1.43, 1.1, 12.1], [-2.85, -0.0, 13.15], [-9.95, -6.09, 14.14], [-2.78, 1.4, 14.67], [-9.82, -7.42, 15.69], [-11.4, -6.37, 16.35], [-9.92, -8.65, 17.33], [-2.71, 0.02, 18.25], [-9.97, -6.06, 18.58], [-12.84, -4.56, 7.07], [-5.7, 4.9, 8.3], [-7.13, -6.28, 9.0], [-8.56, -8.61, 9.65], [-7.13, -7.44, 10.68], [-8.56, -6.28, 11.65], [-12.84, -3.85, 12.1], [0.0, 0.0, 13.15], [-7.13, -6.09, 14.13], [-8.58, -8.57, 14.61], [-7.12, -7.45, 15.63], [-8.46, -6.23, 16.58], [-12.91, -3.78, 17.16], [-8.51, -9.32, 18.77], [-7.13, -6.27, 19.02], [-5.7, 1.16, 31.33], [-1.82, -1.33, 30.44], [-9.78, -0.95, 30.43], [-6.91, -1.67, 30.44], [-4.27, -2.97, 30.01], [-5.43, 3.09, 29.1], [-4.15, -0.05, 29.11], [-7.5, 0.41, 29.1], [-8.55, -2.15, 28.18], [-4.61, -4.82, 27.66], [-5.7, -1.74, 27.66], [-2.49, -2.34, 27.66], [-5.69, 1.15, 26.88], [-8.19, -0.26, 26.11], [-7.09, -3.4, 26.11], [-3.23, -0.3, 26.11], [-4.27, -2.97, 25.38], [-6.04, -0.74, 24.63], [-7.17, 2.4, 24.64], [-3.87, 1.79, 24.64], [-8.56, -2.1, 23.86], [-3.86, -1.13, 23.12], [-8.59, 0.72, 23.07], [-6.06, -3.56, 23.16], [-5.72, 1.23, 22.54], [-1.65, -1.38, 21.39], [-9.97, -1.06, 21.45], [-6.83, -1.57, 21.58], [-4.3, -3.07, 20.8], [-5.18, 2.77, 20.04], [-4.46, -0.18, 20.51], [-7.39, 0.7, 20.33], [-7.13, -6.27, 31.33], [-8.96, -3.81, 30.44], [-2.65, 1.52, 30.43], [-8.34, -9.09, 30.44], [-11.4, -5.44, 30.01], [-6.85, -4.33, 29.1], [-11.28, -2.52, 29.11], [-8.93, -7.01, 29.1], [-1.41, 0.33, 28.18], [-3.18, 2.6, 27.66], [-12.83, -4.22, 27.66], [-9.62, -4.82, 27.66], [-7.12, -6.27, 26.88], [-9.62, -7.68, 26.11], [-5.66, 4.02, 26.11], [-10.36, -2.78, 26.11], [-11.4, -5.44, 25.38], [-7.48, -8.16, 24.66], [-8.56, -5.0, 24.63], [-5.3, -5.63, 24.65], [-1.43, 0.3, 23.85], [-11.02, -3.55, 23.16], [-9.95, -6.72, 23.17], [-4.68, 3.84, 23.15], [-7.08, -6.32, 22.51], [-8.92, -3.97, 21.66], [-2.86, 1.55, 21.61], [-8.24, -8.86, 21.65], [-11.44, -5.46, 21.11], [-6.83, -4.52, 20.42], [-11.65, -2.81, 20.02], [-8.89, -6.67, 20.25]], "relaxed_positions_A": [[-9.98, -4.56, 7.07], [-11.41, -5.0, 8.3], [-9.98, -1.33, 9.0], [-11.42, -3.67, 9.65], [-9.99, -2.49, 10.68], [-5.71, -6.28, 11.65], [-9.99, -3.85, 12.1], [-11.41, -4.95, 13.15], [-10.0, -1.1, 14.17], [-11.39, -3.61, 14.58], [-10.05, -2.48, 15.62], [-5.73, -6.37, 16.64], [-9.99, -3.89, 17.03], [-11.4, -4.84, 18.18], [-10.13, -1.32, 19.09], [-7.13, -4.56, 7.07], [-8.56, -5.0, 8.3], [-7.13, -1.33, 9.0], [-8.56, -3.67, 9.65], [-7.13, -2.49, 10.68], [-8.56, -1.33, 11.65], [-7.14, -3.85, 12.1], [-8.56, -4.95, 13.15], [-7.16, -1.09, 14.12], [-8.58, -3.49, 14.59], [-7.04, -2.43, 15.6], [-8.59, -1.47, 16.56], [-7.16, -3.76, 16.99], [-8.47, -4.84, 18.11], [-7.16, -0.96, 18.85], [-7.13, 0.39, 7.07], [-8.56, -0.05, 8.3], [-1.42, -1.33, 9.0], [-8.56, 1.28, 9.65], [-7.13, 2.45, 10.68], [-2.86, -1.33, 11.65], [-7.14, 1.1, 12.1], [-8.56, 0.0, 13.15], [-1.45, -1.14, 14.1], [-8.64, 1.4, 14.55], [-7.29, 2.44, 15.62], [-2.81, -1.34, 16.63], [-7.28, 1.03, 16.98], [-8.83, -0.12, 18.2], [-1.17, -1.03, 18.96], [-4.28, -4.56, 7.07], [-5.7, -5.0, 8.3], [-4.28, -1.33, 9.0], [-5.71, -3.67, 9.65], [-4.28, -2.49, 10.68], [-5.71, -1.33, 11.65], [-4.28, -3.85, 12.1], [-5.71, -4.95, 13.15], [-4.26, -1.1, 14.15], [-5.72, -3.55, 14.55], [-4.35, -2.44, 15.66], [-5.76, -1.25, 16.54], [-4.31, -3.83, 17.1], [-5.82, -4.94, 18.04], [-4.33, -1.02, 18.63], [-4.28, 0.39, 7.07], [-5.7, -0.05, 8.3], [-4.28, 3.62, 9.0], [-5.71, 1.28, 9.65], [-4.28, 2.45, 10.68], [-5.71, 3.62, 11.65], [-4.28, 1.1, 12.1], [-5.71, 0.0, 13.15], [-12.84, -6.09, 14.1], [-5.72, 1.39, 14.61], [-4.26, 2.47, 15.63], [-5.74, 3.35, 16.37], [-4.19, 1.1, 17.08], [-5.76, 0.21, 18.03], [-12.97, -6.01, 18.59], [-1.42, 0.39, 7.07], [-2.85, -0.05, 8.3], [-9.98, -6.28, 9.0], [-2.86, 1.28, 9.65], [-9.99, -7.44, 10.68], [-11.42, -6.28, 11.65], [-1.43, 1.1, 12.1], [-2.85, 0.0, 13.15], [-9.95, -6.07, 14.16], [-2.78, 1.4, 14.65], [-9.82, -7.42, 15.69], [-11.4, -6.4, 16.4], [-9.91, -8.68, 17.31], [-2.67, -0.03, 18.24], [-9.96, -6.14, 18.66], [-12.84, -4.56, 7.07], [-5.7, 4.9, 8.3], [-7.13, -6.28, 9.0], [-8.56, -8.61, 9.65], [-7.13, -7.44, 10.68], [-8.56, -6.28, 11.65], [-12.84, -3.85, 12.1], [0.0, 0.0, 13.15], [-7.13, -6.07, 14.15], [-8.58, -8.56, 14.61], [-7.12, -7.46, 15.62], [-8.47, -6.26, 16.59], [-12.86, -3.83, 17.13], [-8.43, -9.32, 18.73], [-7.15, -6.32, 19.0], [-5.71, 1.12, 31.39], [-1.84, -1.37, 30.5], [-9.8, -0.99, 30.49], [-6.92, -1.71, 30.5], [-4.28, -3.0, 30.06], [-5.44, 3.06, 29.16], [-4.16, -0.08, 29.16], [-7.52, 0.38, 29.16], [-8.56, -2.18, 28.24], [-4.63, -4.86, 27.72], [-5.71, -1.78, 27.72], [-2.51, -2.38, 27.72], [-5.71, 1.12, 26.94], [-8.2, -0.29, 26.17], [-7.11, -3.44, 26.17], [-3.24, -0.34, 26.17], [-4.28, -3.01, 25.43], [-6.06, -0.77, 24.69], [-7.17, 2.34, 24.72], [-3.89, 1.74, 24.71], [-8.57, -2.13, 23.9], [-3.88, -1.15, 23.17], [-8.59, 0.69, 23.11], [-6.1, -3.59, 23.19], [-5.72, 1.19, 22.57], [-1.76, -1.5, 21.51], [-9.95, -1.09, 21.45], [-6.76, -1.59, 21.66], [-4.28, -3.08, 20.81], [-5.22, 2.84, 20.16], [-4.43, -0.18, 20.51], [-7.37, 0.65, 20.38], [-7.14, -6.3, 31.39], [-8.97, -3.84, 30.5], [-2.66, 1.49, 30.49], [-8.35, -9.13, 30.5], [-11.42, -5.48, 30.06], [-6.87, -4.37, 29.16], [-11.3, -2.56, 29.16], [-8.94, -7.04, 29.16], [-1.43, 0.29, 28.24], [-3.2, 2.56, 27.72], [-12.84, -4.25, 27.72], [-9.64, -4.85, 27.72], [-7.13, -6.31, 26.94], [-9.63, -7.72, 26.17], [-5.68, 3.98, 26.17], [-10.37, -2.82, 26.17], [-11.41, -5.48, 25.43], [-7.5, -8.2, 24.73], [-8.57, -5.05, 24.71], [-5.33, -5.66, 24.7], [-1.44, 0.26, 23.9], [-11.02, -3.6, 23.2], [-9.96, -6.75, 23.22], [-4.7, 3.8, 23.2], [-7.1, -6.38, 22.57], [-8.89, -4.0, 21.67], [-2.82, 1.53, 21.64], [-8.25, -8.92, 21.65], [-11.45, -5.47, 21.14], [-6.81, -4.62, 20.47], [-11.62, -2.82, 20.06], [-8.91, -6.69, 20.32]], "largest_force_eV_per_A": 0.022}, "run_times": ["structure search with the learned potential PET-MAD and D3 (169 atoms): 596 s on 16 vCPUs (AMD EPYC).", "r²SCAN+rVV10 relaxation of a slab in our DFT code, 5 runs (64 to 169 atoms): 72 to 515 s each on 16 vCPUs (AMD EPYC, Intel Xeon).", "r²SCAN+rVV10 single point of a slab in our DFT code, 2 runs (169 atoms): 170 to 284 s each on 60 vCPUs (AMD EPYC).", "r²SCAN+rVV10 single point of a slab in our DFT code, 3 runs (64 to 105 atoms): 40 to 105 s each on 16 vCPUs (AMD EPYC)."]}